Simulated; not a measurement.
{"reaction": "Ta(NEt2)5 → Ta(NHEt)(NEt2)4 + C2H4", "what": "Loss of an alkene from NEt2 in pentakis(diethylamido)tantalum, in the gas", "ligands": {"NEt2": "diethylamido", "NHEt": "ethylamido"}, "about": "Each species is calculated as one uncharged molecule in vacuum, in its lowest form found, whatever its form in a real solid, liquid or vapour. Molecules are chosen to fill series, and some have never been made.", "series": ["Loss of an alkene from NEt2 in M(NEt2)5, in the gas", "Loss of an alkene from X in TaX5, in the gas", "Loss of an alkene from NEt2 in Ta(NEt2)Z4, in the gas"], "method": {"program": "The DFT code, in Gaussian basis sets, with all electrons and scalar relativity (X2C).", "structures": "Shapes, conformers and spins were searched with the learned potential OrbMol-v2. The lowest few of each spin were then relaxed in PBE0-D3(BJ), which also gave the harmonic vibrations. That used x2c-TZVPPall on C and H, and the energies' basis on other atoms.", "energies": "Single points on those structures, each with a search for lower electronic states, in x2c-TZVPPall (quadruple zeta from K on) with added diffuse functions, and with no counterpoise correction. Open shells are unrestricted, and so is a singlet where that lowers it. Each species has the spin that is lowest in ωB97M-V, which is the main method. ωB97M(2) is a double hybrid.", "thermal_terms": "An ideal gas at 1 bar, of rigid rotors with PBE0-D3(BJ)'s unscaled harmonic vibrations. The entropy of modes under about 100 cm⁻¹ is damped by Grimme's formula. Only one conformer counts, so entropies and free energies of floppy molecules are rough. All the methods share these terms, and the spin–orbit shift.", "charges_and_bond_orders": "Intrinsic charges and spin populations come from the DFT code's own form of intrinsic atomic orbitals, and bond orders are Wiberg–Mayer indices in similar orbitals.", "spin_orbit_coupling": "Its shift is that of self-consistent two-component PBE0, in a triple-zeta basis with spin–orbit core potentials on heavy atoms. A light degenerate radical has its first-order lowering instead, and a free F, Cl or Br atom has its hydride's shift plus that lowering (an atom's from the DFT code's built-in PBE atom)."}, "check_against_measurements": "This kind of step is unchecked, as the check had no such case. On 16 measured enthalpies of reductive elimination (of H2, CH4, SiH4 or a halogen, mostly from groups 13 and 14), ωB97M-V is off by a mean of 11 kJ/mol (3.7%), and passes the marks that were set beforehand.", "check_of_the_search": "Of 139 random reactions that were searched again, with 2.5 times the effort and other random starts, 0 of 263 species and 2 of 32 saddles came out over 4 kJ/mol lower. The largest fall in a barrier was 41 kJ/mol (13%). The reaction enthalpies moved by a mean of 0.1 kJ/mol (0.04%). That leaves out 1 whose repeat hadn't ended.", "products_less_reactants": {"enthalpy_at_298_K_kJ_per_mol": {"ωB97M-V": 65.1, "PBE0-D3(BJ)": 74.6, "r²SCAN-D4": 65.8, "ωB97M(2)": 68.0}, "agreement": "The 4 values agree on its sign. They span 9 kJ/mol, or 15% of ωB97M-V's.", "its_parts_kJ_per_mol": {"ωB97M-V electronic energy": 77.1, "spin–orbit shift": 0.1, "PBE0-D3(BJ) zero-point energy": -16.9, "heating to 298 K": 4.8}, "PBE0-D3(BJ)_entropy_at_298_K_J_per_mol_K": 186, "ωB97M-V_Gibbs_energy_at_1_bar_kJ_per_mol": {"298 K": 10, "500 K": -27, "700 K": -63}, "D3(BJ)_dispersion's_part_of_PBE0's_value_kJ_per_mol": 27.8}, "barrier": {"path": "One step, in the reactant's spin, in which a hydrogen moves from the alkyl group's second carbon to the ligand's donor atom, whose bond to that group breaks. No other mechanism was searched, and one may be faster.", "search": "It's the lowest found in 48 tries with the learned potential OrbMol-v2, refined in PBE0-D3(BJ). Only the potential's own saddle, which lies close by, was followed downhill to both sides.", "check_against_measurements": "This kind of step is unchecked, as the check had no such case. A check on 9 measured activation energies (of β-hydride elimination from alkyls of B, Al and Ga, and of the decay of SiH4, Si2H6 and GeH4) missed its marks, as only 5 gave a saddle in PBE0. With ωB97M-V added for such saddles, 9 of the same cases give one, and ωB97M-V is off by a mean of 10 kJ/mol (6.3%), and most on Si2H6, whose saddle lies under its products. Its changes between like molecules are 83% off, and too few are clear for a verdict.", "from_the_separate_reactants_to_the_saddle_without_tunnelling": {"enthalpy_at_298_K_kJ_per_mol": {"ωB97M-V": 288.3, "PBE0-D3(BJ)": 281.8, "r²SCAN-D4": 277.1, "ωB97M(2)": 288.7}, "agreement": "The 4 values agree on its sign. They span 12 kJ/mol, or 4% of ωB97M-V's.", "its_parts_kJ_per_mol": {"ωB97M-V electronic energy": 302.4, "spin–orbit shift": -0.1, "PBE0-D3(BJ) zero-point energy": -13.2, "heating to 298 K": -0.8}, "PBE0-D3(BJ)_entropy_at_298_K_J_per_mol_K": -7, "ωB97M-V_Gibbs_energy_at_1_bar_kJ_per_mol": {"298 K": 290, "500 K": 291, "700 K": 291}, "D3(BJ)_dispersion's_part_of_PBE0's_value_kJ_per_mol": -3.9}, "saddle_in_PBE0-D3(BJ)": {"imaginary_wavenumber_cm⁻¹": 841, "breaking": [{"bond": "C–H", "length_Å": 1.724, "order": 0.25}, {"bond": "N–C", "length_Å": 1.558, "order": 0.86}], "forming": [{"bond": "N–H", "length_Å": 1.13, "order": 0.59}], "moving_hydrogen's_intrinsic_charge_e": 0.27, "centre's_intrinsic_charge_e": 1.52, "atoms_Å": "Ta 0.000 0.000 0.000; C -0.042 -3.150 2.585; C 0.852 -2.290 1.706; N 0.263 -1.919 0.434; C 0.086 -3.039 -0.465; C -0.180 -2.612 -1.892; H 0.463 -3.377 3.526; H -0.288 -4.098 2.104; H -0.977 -2.638 2.815; H 1.114 -1.380 2.254; H 1.800 -2.821 1.528; H 0.998 -3.657 -0.433; H -0.726 -3.694 -0.122; H -1.104 -2.042 -1.985; H -0.269 -3.482 -2.543; H 0.635 -1.999 -2.286; C -4.204 0.800 -0.994; C -3.021 -0.108 -1.307; N -2.035 -0.207 -0.249; C -2.624 -0.747 0.972; C -3.280 -2.112 0.836; H -4.824 0.412 -0.183; H -4.840 0.895 -1.876; H -3.872 1.801 -0.711; H -3.406 -1.106 -1.556; H -2.546 0.236 -2.225; H -3.356 -0.038 1.384; H -1.844 -0.819 1.735; H -3.571 -2.484 1.821; H -4.180 -2.075 0.221; H -2.594 -2.831 0.390; C 4.086 -0.998 0.550; C 2.972 -0.867 -0.479; N 2.023 0.197 -0.193; C 2.672 1.504 -0.153; C 3.595 1.862 -1.309; H 3.674 -1.131 1.553; H 4.705 -1.867 0.320; H 4.740 -0.125 0.568; H 2.426 -1.807 -0.530; H 3.422 -0.725 -1.471; H 1.896 2.263 -0.081; H 3.253 1.587 0.776; H 3.943 2.889 -1.180; H 3.087 1.794 -2.269; H 4.478 1.224 -1.348; C -0.036 3.400 -1.530; C -0.868 2.224 -1.993; N -0.207 0.907 -1.933; C 0.788 0.756 -3.122; C -0.099 0.197 -4.182; H -0.576 4.328 -1.728; H 0.160 3.354 -0.457; H 0.922 3.456 -2.049; H -1.180 2.362 -3.037; H -1.780 2.172 -1.396; H 1.231 1.737 -3.305; H 1.579 0.091 -2.782; H -0.848 0.295 -2.633; H -0.338 0.887 -4.991; H 0.229 -0.763 -4.582; C 1.419 2.734 2.877; C 0.958 1.316 2.577; N -0.091 1.214 1.566; C -1.249 2.057 1.860; C -1.867 1.833 3.232; H 0.644 3.333 3.357; H 1.730 3.249 1.967; H 2.275 2.701 3.554; H 0.615 0.851 3.511; H 1.808 0.729 2.236; H -1.997 1.874 1.091; H -0.965 3.112 1.767; H -2.782 2.422 3.319; H -1.204 2.138 4.043; H -2.125 0.784 3.383"}}, "rates": {"method": "Transition-state theory for this one path, with no tunnelling or recrossing. It's capped where the step or its reverse would outrun the collisions of hard spheres 5 Å across. It's the forward rate alone, in the high-pressure limit, so a small molecule at a reactor's pressure can be far slower, and a surface far faster. The rates aren't checked against measurements, and an error of 10 kJ/mol changes one 8-fold at 300 °C. The methods share their entropies, whose error can be tenfold too, and isn't in the spread.", "200 °C": {"log10_of_the_rate_per_s": {"ωB97M-V": -19.1, "PBE0-D3(BJ)": -18.4, "r²SCAN-D4": -17.9, "ωB97M(2)": -19.2}, "spread_across_methods_in_powers_of_ten": 1.3, "in_ωB97M-V": {"set_by": "the saddle", "ΔH_kJ_per_mol": 288, "log10_of_the_prefactor_of_exp(−ΔH/RT)_per_s": 12.7}}, "300 °C": {"log10_of_the_rate_per_s": {"ωB97M-V": -13.4, "PBE0-D3(BJ)": -12.9, "r²SCAN-D4": -12.4, "ωB97M(2)": -13.5}, "spread_across_methods_in_powers_of_ten": 1.1, "in_ωB97M-V": {"set_by": "the saddle", "ΔH_kJ_per_mol": 288, "log10_of_the_prefactor_of_exp(−ΔH/RT)_per_s": 12.8}}, "400 °C": {"log10_of_the_rate_per_s": {"ωB97M-V": -9.5, "PBE0-D3(BJ)": -8.9, "r²SCAN-D4": -8.6, "ωB97M(2)": -9.5}, "spread_across_methods_in_powers_of_ten": 0.9, "in_ωB97M-V": {"set_by": "the saddle", "ΔH_kJ_per_mol": 288, "log10_of_the_prefactor_of_exp(−ΔH/RT)_per_s": 12.9}}}, "species": [{"species": "Ta(NEt2)5", "name": "pentakis(diethylamido)tantalum", "formula": "C20H50N5Ta", "spin": "singlet", "starts_relaxed": {"by the learned potential": 104, "by DFT, until clearly higher": 1}, "in_PBE0-D3(BJ)": {"bonds_to_the_centre": [{"ligand": "NEt2", "count": 2, "distances_Å": {"Ta–N": 2.021}, "bond_order": 0.91, "relaxed_force_constant_N_per_m": 277, "ligand's_intrinsic_charge_e": -0.3}, {"ligand": "NEt2", "count": 2, "distances_Å": {"Ta–N": 2.065}, "bond_order": 0.84, "relaxed_force_constant_N_per_m": 247, "ligand's_intrinsic_charge_e": -0.35}, {"ligand": "NEt2", "count": 1, "distances_Å": {"Ta–N": 1.985}, "bond_order": 1.05, "relaxed_force_constant_N_per_m": 346, "ligand's_intrinsic_charge_e": -0.24}], "angles_degrees": {"N–Ta–N": [86, 87, 91, 96, 97, 110, 112, 138, 166]}, "centre's_charge_e": {"intrinsic": 1.52, "Bader": 2.69}, "dipole_moment_D": 0.42, "highest_filled_level_eV": -5.27, "orbital_gap_eV": 5.03, "zero_point_energy_kJ_per_mol": 1830.6, "entropy_at_298_K_J_per_mol_K": 889, "strongest_harmonic_infrared_bands_[cm⁻¹,km/mol]": [[1043, 267], [2983, 158], [3046, 179], [3118, 217], [3128, 159]], "atoms_Å": "Ta 0.000 0.000 0.000; C -0.131 -3.186 2.614; C 0.780 -2.301 1.774; N 0.247 -1.950 0.473; C 0.150 -3.079 -0.417; C -0.095 -2.668 -1.854; H 0.336 -3.397 3.578; H -0.325 -4.142 2.125; H -1.091 -2.702 2.798; H 0.986 -1.383 2.333; H 1.751 -2.810 1.658; H 1.082 -3.667 -0.366; H -0.646 -3.768 -0.103; H -1.034 -2.119 -1.949; H -0.151 -3.542 -2.504; H 0.717 -2.034 -2.221; C -4.171 0.694 -1.080; C -2.917 -0.132 -1.337; N -2.036 -0.282 -0.200; C -2.697 -0.898 0.938; C -3.309 -2.267 0.681; H -4.846 0.212 -0.370; H -4.723 0.837 -2.011; H -3.918 1.681 -0.684; H -3.230 -1.116 -1.718; H -2.344 0.325 -2.142; H -3.479 -0.231 1.332; H -1.968 -0.992 1.745; H -3.689 -2.691 1.613; H -4.143 -2.219 -0.022; H -2.564 -2.953 0.276; C 4.023 -1.005 0.868; C 3.010 -1.033 -0.270; N 2.056 0.058 -0.254; C 2.713 1.350 -0.416; C 3.742 1.470 -1.534; H 3.519 -1.016 1.837; H 4.674 -1.880 0.817; H 4.659 -0.119 0.832; H 2.460 -1.969 -0.229; H 3.560 -1.049 -1.222; H 1.937 2.098 -0.578; H 3.210 1.637 0.523; H 4.053 2.513 -1.625; H 3.335 1.157 -2.496; H 4.640 0.880 -1.341; C -0.168 3.625 -1.394; C -0.956 2.345 -1.634; N -0.138 1.144 -1.649; C 0.549 0.931 -2.905; C -0.336 0.440 -4.043; H -0.824 4.496 -1.467; H 0.277 3.618 -0.398; H 0.634 3.751 -2.124; H -1.517 2.439 -2.573; H -1.710 2.247 -0.851; H 1.048 1.858 -3.222; H 1.344 0.204 -2.735; H -1.151 1.135 -4.255; H 0.250 0.335 -4.959; H -0.775 -0.530 -3.806; C 1.466 2.788 2.692; C 1.038 1.339 2.521; N -0.092 1.145 1.619; C -1.276 1.904 2.011; C -1.763 1.618 3.423; H 0.708 3.389 3.196; H 1.675 3.246 1.724; H 2.376 2.834 3.293; H 0.804 0.914 3.506; H 1.877 0.764 2.131; H -2.070 1.667 1.305; H -1.081 2.979 1.909; H -2.708 2.137 3.597; H -1.058 1.956 4.184; H -1.932 0.550 3.567"}}, {"species": "Ta(NHEt)(NEt2)4", "name": "tetrakis(diethylamido)(ethylamido)tantalum", "formula": "C18H46N5Ta", "spin": "singlet", "starts_relaxed": {"by the learned potential": 104, "by DFT, until clearly higher": 2}, "in_PBE0-D3(BJ)": {"bonds_to_the_centre": [{"ligand": "NHEt", "count": 1, "distances_Å": {"Ta–N": 2.046}, "bond_order": 0.9, "relaxed_force_constant_N_per_m": 277, "ligand's_intrinsic_charge_e": -0.34}, {"ligand": "NEt2", "count": 1, "distances_Å": {"Ta–N": 2.024}, "bond_order": 0.9, "relaxed_force_constant_N_per_m": 272, "ligand's_intrinsic_charge_e": -0.31}, {"ligand": "NEt2", "count": 1, "distances_Å": {"Ta–N": 1.987}, "bond_order": 1.04, "relaxed_force_constant_N_per_m": 347, "ligand's_intrinsic_charge_e": -0.25}, {"ligand": "NEt2", "count": 1, "distances_Å": {"Ta–N": 2.008}, "bond_order": 0.96, "relaxed_force_constant_N_per_m": 294, "ligand's_intrinsic_charge_e": -0.27}, {"ligand": "NEt2", "count": 1, "distances_Å": {"Ta–N": 2.056}, "bond_order": 0.84, "relaxed_force_constant_N_per_m": 258, "ligand's_intrinsic_charge_e": -0.35}], "angles_degrees": {"N–Ta–N": [83, 86, 88, 92, 98, 99, 109, 111, 139, 164]}, "centre's_charge_e": {"intrinsic": 1.52, "Bader": 2.7}, "dipole_moment_D": 0.48, "highest_filled_level_eV": -5.32, "orbital_gap_eV": 5.08, "zero_point_energy_kJ_per_mol": 1679.5, "entropy_at_298_K_J_per_mol_K": 856, "strongest_harmonic_infrared_bands_[cm⁻¹,km/mol]": [[1042, 180], [2928, 199], [3047, 169], [3120, 221], [3131, 149]], "atoms_Å": "Ta 0.000 0.000 0.000; C 0.188 -0.797 4.315; C 0.898 -0.328 3.056; N 0.002 0.169 2.039; H -0.383 0.021 4.763; H 0.900 -1.154 5.063; H -0.509 -1.607 4.093; H 1.631 0.444 3.338; H 1.483 -1.146 2.628; H -0.728 0.725 2.466; C -3.112 -0.909 0.240; C -3.014 0.593 0.408; N -1.686 1.107 0.173; C -1.559 2.496 0.554; C -2.281 3.466 -0.372; H -4.131 -1.249 0.434; H -2.836 -1.216 -0.769; H -2.457 -1.424 0.950; H -3.333 0.858 1.432; H -3.744 1.073 -0.260; H -1.929 2.642 1.585; H -0.501 2.765 0.578; H -1.909 3.369 -1.393; H -2.123 4.496 -0.044; H -3.357 3.286 -0.387; C 2.214 3.517 0.068; C 2.141 2.081 0.565; N 1.575 1.143 -0.399; C 2.299 1.117 -1.667; C 3.772 0.763 -1.547; H 2.538 4.173 0.879; H 1.239 3.865 -0.281; H 2.923 3.635 -0.753; H 3.146 1.755 0.862; H 1.531 2.038 1.466; H 1.808 0.393 -2.315; H 2.206 2.089 -2.168; H 4.336 1.513 -0.991; H 3.906 -0.198 -1.048; H 4.215 0.694 -2.543; C 3.022 -2.464 0.425; C 1.764 -2.381 -0.427; N 0.605 -1.891 0.300; C 0.024 -2.867 1.197; C -0.801 -3.948 0.510; H 3.866 -2.824 -0.169; H 2.897 -3.147 1.266; H 3.274 -1.480 0.824; H 1.951 -1.718 -1.275; H 1.558 -3.366 -0.868; H 0.810 -3.352 1.790; H -0.607 -2.335 1.911; H -1.181 -4.660 1.247; H -0.208 -4.513 -0.213; H -1.652 -3.517 -0.018; C -2.262 0.651 -3.238; C -0.804 0.595 -2.807; N -0.459 -0.519 -1.935; C -0.631 -1.808 -2.567; C 0.226 -2.037 -3.806; H -2.916 0.696 -2.367; H -2.545 -0.217 -3.836; H -2.442 1.540 -3.845; H -0.164 0.591 -3.700; H -0.564 1.526 -2.286; H -0.397 -2.570 -1.827; H -1.684 -1.972 -2.842; H 1.283 -1.874 -3.585; H 0.109 -3.065 -4.157; H -0.051 -1.377 -4.631"}}, {"species": "C2H4", "name": "ethylene", "formula": "C2H4", "smiles": "C=C", "spin": "singlet"}], "run_times": ["search over shapes, conformers and spins, with the learned potential OrbMol-v2, 3 runs (6 to 76 atoms): 14 to 5,278 s each on 4 vCPUs (AMD EPYC).", "PBE0-D3(BJ) relaxations and vibrations, in the DFT code, 2 runs (70 to 76 atoms): 95 to 133 s each on one H200.", "single points in four functionals, with PBE0's charges and bond orders, in the DFT code, 3 runs (70 to 76 atoms): 52 to 60 s each on one H200.", "PBE0-D3(BJ) relaxations and vibrations, in the DFT code (6 atoms): 10 s on 4 vCPUs (AMD EPYC).", "single points in four functionals, with PBE0's charges and bond orders, in the DFT code (6 atoms): 17 s on 4 vCPUs (AMD EPYC).", "PBE0 single points without and with spin–orbit coupling, in the DFT code, 3 runs (70 to 76 atoms): 47 to 71 s each on 32 vCPUs (AMD EPYC).", "PBE0 single points without and with spin–orbit coupling, in the DFT code (6 atoms): 3 s on 4 vCPUs (AMD EPYC).", "search for the saddle point, with the learned potential OrbMol-v2 (76 atoms): 7,143 s on 4 vCPUs (AMD EPYC).", "PBE0-D3(BJ) saddle search and vibrations, in the DFT code (76 atoms): 72 s on one H200."]}